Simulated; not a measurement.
{"formula": "Pb2ZnCoO6", "space_group": "R3", "property": "relaxed structure and formation energy", "method": {"name": "r²SCAN+U (U = 2.3 eV on Co)", "program": "dft", "known_error": "On oxides and halides with a U in our tests, it missed measured formation enthalpies by 0.03 eV per atom and volumes by 1% on average. Its competing phases and elements may have used any of our builds. Put on one zero, their energies agreed within 0.13 meV per atom in nine of ten, but about one magnetic run in fifty ended in another state."}, "notes": ["A learned potential took the relaxation's first steps, and DFT finished it. No distortion of lower symmetry was looked for, except any that an order of spins or orbitals brings, so the crystal may be unstable against one.", "The hull is built from a list of measured and predicted phases of these elements, in the same method. Most of those were relaxed by a learned potential and then loosely by DFT, which in a few left the potential's cell as it was.", "The energies of the metals with a U, and of O₂, F₂ and Cl₂, each have a shift that is fitted to measured formation enthalpies.", "A label such as Pb1 counts that element's sites, in the structure's order.", "The formation energy is relative to fcc Pb, hcp Zn, Co's fitted energy and O₂'s fitted energy.", "Our list of phases has no other structure of this formula, so none was compared.", "r²SCAN+U can choose the wrong magnetic order, or give one to a crystal that really has none."], "caution": "Some of these results are doubtful; see the notes after them.", "values": {"formation_energy_eV_per_atom": -1.234, "energy_above_hull_meV_per_atom": 58, "band_gap_eV": 0.0, "states_at_fermi_level_per_eV_per_atom": 0.03, "unenhanced_sommerfeld_coefficient_mJ_per_K2_per_mol_of_atoms": 0.08, "density_g_per_cm3": 8.64, "volume_Å3_per_atom": 12.2, "magnetic_order": "antiferromagnetic", "kind_of_order_is_decided_in_this_method": false, "net_moment_μB_per_formula_unit": 0.0, "formation_energy_with_spin_orbit_eV_per_atom": -1.184, "band_gap_with_spin_orbit_eV": 0.0, "states_at_fermi_level_with_spin_orbit_per_eV_per_atom": null, "dimensions_of_bonding": 3, "is_polar": true, "nearest_neighbours_Å": {"Zn–O": 2.03, "Co–O": 2.04, "Pb–O": 2.14}, "neighbours": {"Pb1": "6 O (3 at 2.15 and 3 at 2.25 Å) [PbO₆ octahedron, angles 77 to 106°]", "Pb2": "6 O (3 at 2.14 and 3 at 2.28 Å) [PbO₆ octahedron, angles 76 to 107°]", "Zn": "6 O (3 at 2.03 and 3 at 2.26 Å) [ZnO₆ octahedron, uneven bonds, angles 77 to 104°]", "Co": "6 O (3 at 2.04 and 3 at 2.20 Å) [CoO₆ octahedron, angles 79 to 103°]", "O1": "1 Co at 2.04 Å, 2 Pb at 2.14 and 2.25 Å and 1 Zn at 2.26 Å", "O2": "1 Zn at 2.03 Å, 2 Pb at 2.15 and 2.28 Å and 1 Co at 2.20 Å"}, "shortest_distances_of_other_pairs_Å": {"Pb–Co": 3.09, "Pb–Zn": 3.12, "Zn–Co": 3.9, "Pb–Pb": 3.92}, "lowest_mixture_of_other_formulas": [{"formula": "PbO2", "space_group": "P4_2/mnm", "share_of_atoms": 0.375, "formation_energy_eV_per_atom": -1.063, "structure_is_from": "the Materials Project"}, {"formula": "ZnCo2O4", "space_group": "Fd-3m", "share_of_atoms": 0.35, "formation_energy_eV_per_atom": -1.439, "structure_is_from": "the Materials Project"}, {"formula": "Pb3O4", "space_group": "P4_2/mbc", "share_of_atoms": 0.175, "formation_energy_eV_per_atom": -1.251, "structure_is_from": "the Materials Project"}, {"formula": "ZnO", "space_group": "P6_3mc", "share_of_atoms": 0.1, "formation_energy_eV_per_atom": -1.71, "structure_is_from": "the Materials Project"}], "energy_above_that_mixture_meV_per_atom": 58}, "structure": {"cell": {"a": 5.437, "c": 14.295}, "sites": [["Pb", "3a", 0, 0, 0], ["Pb", "3a", 0, 0, 0.4977], ["Zn", "3a", 0, 0, 0.2184], ["Co", "3a", 0, 0, 0.7138], ["O", "9b", -0.0247, 0.6228, 0.4424], ["O", "9b", 0.0447, 0.3603, 0.2763]], "relaxed_in": "r²SCAN+U (U = 2.3 eV on Co)", "before_relaxation": {"source": "a calculated one from the Alexandria database", "space_group": "R3", "cell": {"a": 5.456, "c": 14.267}, "sites": [["Pb", "3a", 0, 0, 0], ["Pb", "3a", 0, 0, 0.4833], ["Zn", "3a", 0, 0, 0.2218], ["Co", "3a", 0, 0, 0.7015], ["O", "9b", 0.0069, 0.5974, 0.4405], ["O", "9b", 0.0664, 0.3683, 0.2823]]}}, "notes_on_the_results": {"notes": ["The values with spin–orbit coupling rest on a further run, with no atom moved and the spins started along c. All the others leave it out. In our tests on four compounds of Pb, formation energies lay 0.12 eV per atom below measured enthalpies on average without the coupling, and 0.03 below with it. The states vary steeply with energy near the Fermi level, so their average can be far from the density at that level itself.", "The states at the Fermi level are averaged over about 0.1 eV. Its bands overlap so little that this average may be what gives it most of them, so they and the Sommerfeld coefficient are only rough.", "Through its 6 O, Pb1 shares a face with 1 Zn, edges with 3 Co, and corners with 6 Pb (Pb–O–Pb 126 to 127°) and 3 Zn. Through its 6 O, Pb2 shares a face with 1 Co, edges with 3 Zn, and corners with 6 Pb (Pb–O–Pb 126 to 127°) and 3 Co. Through its 6 O, Zn shares a face with 1 Pb, edges with 3 Pb, and corners with 3 Pb and 6 Co. Through its 6 O, Co shares a face with 1 Pb, edges with 3 Pb, and corners with 3 Pb and 6 Zn.", "The magnetic order is undecided, since the lowest states are too close to rank with confidence.", "Occupations of the d shells' natural orbitals, out of 1 for each spin, with U = 2.3 eV on Co: Co, majority 1.00 × 3, 0.99 × 2 and minority 0.98 × 2, 0.12 × 2, 0.04.", "The electrons with a U may settle in several states, and this is the lowest that a search found in this cell.", "Any gap is under 0.05 eV, as the valence and conduction bands touch or nearly do.", "With spin–orbit coupling it has no gap, as the valence and conduction bands touch. Without it there is none, as they touch.", "The crystal comes out as a metal with its U, which suits insulators: a U favours moments, and an order of charges or orbitals that would open a gap can be missed."]}, "run_times": {"relaxation_and_ground_state": ["The learned potential PET-OMat, first guess at the structure, which DFT may not use (10 atoms): 7 s on 4 vCPUs (AMD EPYC).", "r²SCAN+U single point, 14 runs: from 5 s (10 atoms, 196 k-points, light settings) to 85 s (10 atoms, 200 k-points, spin-polarised, light settings) on 4 vCPUs, summing to 8.4 min.", "r²SCAN+U single point, 9 runs (spin-polarised): from 10 s (10 atoms, 9×9×9 k-mesh) to 3.7 min (20 atoms, 350 k-points) on 16 vCPUs, summing to 9.1 min.", "r²SCAN+U search for the lowest filling of the orbitals, 3 runs (spin-polarised, light settings): from 1.9 min (10 atoms, 25 k-points) to 3.8 min (20 atoms, 12 k-points) on 4 vCPUs, summing to 8.1 min.", "r²SCAN+U relaxation, 4 runs: from 23 s (10 atoms, 7×7×7 k-mesh, 6 steps) to 3.7 min (20 atoms, 150 k-points, spin-polarised, 8 steps) on 16 vCPUs (Intel Xeon), summing to 8.0 min.", "r²SCAN+U single point with band energies, 3 runs (20 atoms, 350 k-points, spin-polarised): from 86 s (bands at 22 k-points) to 2.5 min (bands at 455 k-points) on 16 vCPUs (Intel Xeon), summing to 5.5 min.", "r²SCAN+U single point with density of states (20 atoms, 80 k-points, 640-point k-mesh for the density of states, spin-polarised): 74 s on 16 vCPUs (AMD EPYC).", "r²SCAN+U+SOC single point with density of states (20 atoms, 80 k-points, 640-point k-mesh for the density of states): 6.1 min on 16 vCPUs (AMD EPYC).", "r²SCAN+U+SOC single point with band energies (20 atoms, 80 k-points, bands at 15 k-points): 68 s on 16 vCPUs (Intel Xeon).", "Together these used 9.4 vCPU-hours."]}}